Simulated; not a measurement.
{"series": "Ions by the loss of X from Zn(OiPr)X, in the gas", "what_changes": "the ligand X", "about": "These values are gathered from the members' own records, and the series may have further members that aren't given here. A pair of members is compared in the methods that have both. The methods disagree on it if two put it in opposite orders, each by more than any stated margin, and it's otherwise too close to tell if one is within that margin. Signs are counted likewise. A percentage is null where the mean size is within the margin. Agreement between methods doesn't show that they're right.", "quantities": [{"quantity": "the threshold at 0 K of dissociative attachment, with the electron on what is lost, in eV", "methods_and_checks": ["A threshold is the least energy that an electron has to bring for the parts at rest, with no barrier or resonance calculated, and a negative one means that the step gives out energy. Single points in PySCF, in a triple-zeta basis with diffuse functions (quadruple zeta for CCSD(T)), on ωB97X-D3(BJ) structures, with a shared spin–orbit shift and, unless the value is vertical, zero-point energy. A member may never have been made. Each ion has the lowest form that any start reached. Other isomers weren't searched for, and may lie lower. Thresholds of attachment aren't checked against measurements."], "members": [{"member": "e⁻ + ZnH(OiPr) → Zn(OiPr) + H⁻ (X = H)", "ωB97M-V": 2.71, "PBE0-D3(BJ)": 2.7, "r²SCAN-D4": 2.67, "B2GP-PLYP-D3(BJ)": 2.83, "CCSD(T)": 2.73}, {"member": "e⁻ + ZnMe(OiPr) → Zn(OiPr) + CH3⁻ (X = Me)", "ωB97M-V": 3.19, "PBE0-D3(BJ)": 3.18, "r²SCAN-D4": 3.12, "B2GP-PLYP-D3(BJ)": 3.19, "CCSD(T)": 3.23}, {"member": "e⁻ + ZnEt(OiPr) → Zn(OiPr) + C2H5⁻ (X = Et)", "ωB97M-V": 3.21, "PBE0-D3(BJ)": 3.21, "r²SCAN-D4": 3.15, "B2GP-PLYP-D3(BJ)": 3.23}, {"member": "e⁻ + ZnCl(OiPr) → Zn(OiPr) + Cl⁻ (X = Cl)", "ωB97M-V": 0.92, "PBE0-D3(BJ)": 0.9, "r²SCAN-D4": 0.87, "B2GP-PLYP-D3(BJ)": 0.91, "CCSD(T)": 1.02}, {"member": "e⁻ + Zn(OiPr)2 → Zn(OiPr) + OiPr⁻ (X = OiPr, isopropoxo)", "ωB97M-V": 1.92, "PBE0-D3(BJ)": 1.85, "r²SCAN-D4": 1.81, "B2GP-PLYP-D3(BJ)": 1.93}], "agreement": {"margin": 0.05, "all methods": {"on_each_member's_sign": {"agree": 5, "disagree": 0}, "on_each_pair's_order": {"agree": 9, "disagree": 0, "too_close_to_tell": 1}}, "PBE0-D3(BJ) against ωB97M-V": {"on_each_member's_sign": {"agree": 5, "disagree": 0}, "on_each_pair's_order": {"agree": 9, "disagree": 0, "too_close_to_tell": 1}, "mean_difference": -0.022, "mean_absolute_difference_as_percent_of_the_mean_size": 0.9, "mean_absolute_difference_in_changes_between_members_as_percent_of_their_mean_size": 2.6}, "r²SCAN-D4 against ωB97M-V": {"on_each_member's_sign": {"agree": 5, "disagree": 0}, "on_each_pair's_order": {"agree": 9, "disagree": 0, "too_close_to_tell": 1}, "mean_difference": -0.066, "mean_absolute_difference_as_percent_of_the_mean_size": 2.8, "mean_absolute_difference_in_changes_between_members_as_percent_of_their_mean_size": 2.7}, "B2GP-PLYP-D3(BJ) against ωB97M-V": {"on_each_member's_sign": {"agree": 5, "disagree": 0}, "on_each_pair's_order": {"agree": 9, "disagree": 0, "too_close_to_tell": 1}, "mean_difference": 0.028, "mean_absolute_difference_as_percent_of_the_mean_size": 1.3, "mean_absolute_difference_in_changes_between_members_as_percent_of_their_mean_size": 4.8}, "CCSD(T) against ωB97M-V": {"on_each_member's_sign": {"agree": 3, "disagree": 0}, "on_each_pair's_order": {"agree": 3, "disagree": 0}, "mean_difference": 0.0533, "mean_absolute_difference_as_percent_of_the_mean_size": 2.3, "mean_absolute_difference_in_changes_between_members_as_percent_of_their_mean_size": 3.5}}}, {"quantity": "the threshold at 0 K of dissociative ionisation, in eV", "methods_and_checks": ["A threshold is the least energy that an electron has to bring for the parts at rest, with no barrier or resonance calculated, and a negative one means that the step gives out energy. Single points in PySCF, in a triple-zeta basis with diffuse functions (quadruple zeta for CCSD(T)), on ωB97X-D3(BJ) structures, with a shared spin–orbit shift and, unless the value is vertical, zero-point energy. A member may never have been made. Each ion has the lowest form that any start reached. Other isomers weren't searched for, and may lie lower. The check that follows covers only the members that are marked as within it. On 16 measured thresholds of dissociative ionisation (of halomethanes, three hydrides and three carbonyls), ωB97M-V is off by a mean of 0.25 eV (2.1%), which passes the limit of 3% that was set beforehand, as do its trends."], "members": [{"member": "e⁻ + ZnH(OiPr) → Zn(OiPr)⁺ + H + 2 e⁻ (X = H)", "note": "In ωB97M-V the form found of Zn(OiPr)⁺ lies 1.31 eV above Zn and OiPr⁺ (rearranged), so it's at best metastable, and a loose complex of those would be lower.", "ωB97M-V": 11.53, "PBE0-D3(BJ)": 11.33, "r²SCAN-D4": 11.45, "B2GP-PLYP-D3(BJ)": 11.4, "CCSD(T)": 11.47}, {"member": "e⁻ + ZnMe(OiPr) → Zn(OiPr)⁺ + CH3 + 2 e⁻ (X = Me)", "note": "In ωB97M-V the form found of Zn(OiPr)⁺ lies 1.31 eV above Zn and OiPr⁺ (rearranged), so it's at best metastable, and a loose complex of those would be lower.", "ωB97M-V": 11.31, "PBE0-D3(BJ)": 11.15, "r²SCAN-D4": 11.09, "B2GP-PLYP-D3(BJ)": 11.19, "CCSD(T)": 11.29}, {"member": "e⁻ + ZnEt(OiPr) → Zn(OiPr)⁺ + C2H5 + 2 e⁻ (X = Et)", "note": "In ωB97M-V the form found of Zn(OiPr)⁺ lies 1.31 eV above Zn and OiPr⁺ (rearranged), so it's at best metastable, and a loose complex of those would be lower.", "ωB97M-V": 11.03, "PBE0-D3(BJ)": 10.86, "r²SCAN-D4": 10.81, "B2GP-PLYP-D3(BJ)": 10.95}, {"member": "e⁻ + ZnCl(OiPr) → Zn(OiPr)⁺ + Cl + 2 e⁻ (X = Cl)", "note": "In ωB97M-V the form found of Zn(OiPr)⁺ lies 1.31 eV above Zn and OiPr⁺ (rearranged), so it's at best metastable, and a loose complex of those would be lower.", "ωB97M-V": 12.57, "PBE0-D3(BJ)": 12.46, "r²SCAN-D4": 12.54, "B2GP-PLYP-D3(BJ)": 12.47, "CCSD(T)": 12.55}, {"member": "e⁻ + Zn(OiPr)2 → Zn(OiPr)⁺ + OiPr + 2 e⁻ (X = OiPr, isopropoxo)", "note": "In ωB97M-V the form found of Zn(OiPr)⁺ lies 1.31 eV above Zn and OiPr⁺ (rearranged), so it's at best metastable, and a loose complex of those would be lower.", "ωB97M-V": 11.71, "PBE0-D3(BJ)": 11.52, "r²SCAN-D4": 11.58, "B2GP-PLYP-D3(BJ)": 11.76}], "agreement": {"margin": 0.05, "all methods": {"on_each_member's_sign": {"agree": 5, "disagree": 0}, "on_each_pair's_order": {"agree": 10, "disagree": 0}}, "PBE0-D3(BJ) against ωB97M-V": {"on_each_member's_sign": {"agree": 5, "disagree": 0}, "on_each_pair's_order": {"agree": 10, "disagree": 0}, "mean_difference": -0.166, "mean_absolute_difference_as_percent_of_the_mean_size": 1.4, "mean_absolute_difference_in_changes_between_members_as_percent_of_their_mean_size": 6.0}, "r²SCAN-D4 against ωB97M-V": {"on_each_member's_sign": {"agree": 5, "disagree": 0}, "on_each_pair's_order": {"agree": 10, "disagree": 0}, "mean_difference": -0.136, "mean_absolute_difference_as_percent_of_the_mean_size": 1.2, "mean_absolute_difference_in_changes_between_members_as_percent_of_their_mean_size": 14.9}, "B2GP-PLYP-D3(BJ) against ωB97M-V": {"on_each_member's_sign": {"agree": 5, "disagree": 0}, "on_each_pair's_order": {"agree": 10, "disagree": 0}, "mean_difference": -0.076, "mean_absolute_difference_as_percent_of_the_mean_size": 0.8, "mean_absolute_difference_in_changes_between_members_as_percent_of_their_mean_size": 11.5}, "CCSD(T) against ωB97M-V": {"on_each_member's_sign": {"agree": 3, "disagree": 0}, "on_each_pair's_order": {"agree": 3, "disagree": 0}, "mean_difference": -0.0333, "mean_absolute_difference_as_percent_of_the_mean_size": 0.3, "mean_absolute_difference_in_changes_between_members_as_percent_of_their_mean_size": 3.2}}}, {"quantity": "the threshold at 0 K of dissociative attachment, with the electron on what remains, in eV", "methods_and_checks": ["A threshold is the least energy that an electron has to bring for the parts at rest, with no barrier or resonance calculated, and a negative one means that the step gives out energy. Single points in PySCF, in a triple-zeta basis with diffuse functions (quadruple zeta for CCSD(T)), on ωB97X-D3(BJ) structures, with a shared spin–orbit shift and, unless the value is vertical, zero-point energy. A member may never have been made. Each ion has the lowest form that any start reached. Other isomers weren't searched for, and may lie lower. Thresholds of attachment aren't checked against measurements."], "members": [{"member": "e⁻ + ZnH(OiPr) → Zn(OiPr)⁻ + H (X = H)", "ωB97M-V": 1.74, "PBE0-D3(BJ)": 1.65, "r²SCAN-D4": 1.73, "B2GP-PLYP-D3(BJ)": 1.68, "CCSD(T)": 1.72}, {"member": "e⁻ + ZnMe(OiPr) → Zn(OiPr)⁻ + CH3 (X = Me)", "ωB97M-V": 1.52, "PBE0-D3(BJ)": 1.48, "r²SCAN-D4": 1.37, "B2GP-PLYP-D3(BJ)": 1.47, "CCSD(T)": 1.55}, {"member": "e⁻ + ZnEt(OiPr) → Zn(OiPr)⁻ + C2H5 (X = Et)", "ωB97M-V": 1.23, "PBE0-D3(BJ)": 1.19, "r²SCAN-D4": 1.09, "B2GP-PLYP-D3(BJ)": 1.23}, {"member": "e⁻ + ZnCl(OiPr) → Zn(OiPr)⁻ + Cl (X = Cl)", "ωB97M-V": 2.77, "PBE0-D3(BJ)": 2.79, "r²SCAN-D4": 2.82, "B2GP-PLYP-D3(BJ)": 2.75, "CCSD(T)": 2.81}, {"member": "e⁻ + Zn(OiPr)2 → Zn(OiPr)⁻ + OiPr (X = OiPr, isopropoxo)", "ωB97M-V": 1.92, "PBE0-D3(BJ)": 1.84, "r²SCAN-D4": 1.86, "B2GP-PLYP-D3(BJ)": 2.04}], "agreement": {"margin": 0.05, "all methods": {"on_each_member's_sign": {"agree": 5, "disagree": 0}, "on_each_pair's_order": {"agree": 10, "disagree": 0}}, "PBE0-D3(BJ) against ωB97M-V": {"on_each_member's_sign": {"agree": 5, "disagree": 0}, "on_each_pair's_order": {"agree": 10, "disagree": 0}, "mean_difference": -0.046, "mean_absolute_difference_as_percent_of_the_mean_size": 2.9, "mean_absolute_difference_in_changes_between_members_as_percent_of_their_mean_size": 7.5}, "r²SCAN-D4 against ωB97M-V": {"on_each_member's_sign": {"agree": 5, "disagree": 0}, "on_each_pair's_order": {"agree": 10, "disagree": 0}, "mean_difference": -0.062, "mean_absolute_difference_as_percent_of_the_mean_size": 4.5, "mean_absolute_difference_in_changes_between_members_as_percent_of_their_mean_size": 15.2}, "B2GP-PLYP-D3(BJ) against ωB97M-V": {"on_each_member's_sign": {"agree": 5, "disagree": 0}, "on_each_pair's_order": {"agree": 10, "disagree": 0}, "mean_difference": -0.002, "mean_absolute_difference_as_percent_of_the_mean_size": 2.7, "mean_absolute_difference_in_changes_between_members_as_percent_of_their_mean_size": 11.8}, "CCSD(T) against ωB97M-V": {"on_each_member's_sign": {"agree": 3, "disagree": 0}, "on_each_pair's_order": {"agree": 3, "disagree": 0}, "mean_difference": 0.0167, "mean_absolute_difference_as_percent_of_the_mean_size": 1.5, "mean_absolute_difference_in_changes_between_members_as_percent_of_their_mean_size": 4.8}}}]}